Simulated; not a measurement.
{"formula": "Ga4Sb2O9", "space_group": "Pbam", "property": "spin–orbit splittings at the band edges", "method": {"name": "r²SCAN with spin–orbit coupling", "program": "dft", "known_error": "In our tests on 11 semiconductors with no atom heavier than tellurium, r²SCAN's split-off energies were typically 5% under the measured ones (in Carrier and Wei, arXiv:cond-mat/0403409), while its gaps are usually too narrow, and its spin splittings have had only one test against measurement (Sakano et al., arXiv:1205.3005)."}, "notes": ["The bands, and so the gap, were made self-consistent with spin–orbit coupling, with no atom moved.", "The crystal has an inversion, which with time reversal keeps every level twofold, so no band's spins are split.", "Coordinates of k are in the reciprocal axes of the conventional cell.", "The remaining notes are on the crystal's structure and ground state.", "The gap in r²SCAN is typically 20 to 30% too narrow, by our tests."], "structure": {"cell": {"a": 8.041, "b": 8.121, "c": 5.875}, "sites": [["Ga", "4e", 0, 0, 0.2418], ["Ga", "4g", 0.1523, 0.3391, 0], ["Sb", "4h", 0.1855, 0.6727, 0.5], ["O", "2c", 0, 0.5, 0], ["O", "4g", 0.1274, 0.9013, 0], ["O", "4h", 0.1431, 0.9221, 0.5], ["O", "8i", 0.1406, 0.2033, 0.2588]], "relaxed_in": "r²SCAN", "starting_structure": "a guess, made by putting other elements into another crystal's structure, and relaxing or resizing it with learned potentials"}, "values": {"r²SCAN_gap_without_the_coupling_eV": 3.28, "r²SCAN_gap_with_the_coupling_eV": 3.27, "valence_top_at": "near k = (0, 0.17, 0)", "conduction_bottom_at": "zone-boundary point k = (0, 0, 0.5)", "valence_spin_splitting_meV": 0, "valence_spin_splitting_coefficient_α_eV_Å": 0, "conduction_spin_splitting_meV": 0, "conduction_spin_splitting_coefficient_α_eV_Å": 0}, "ground_state": {"method": "r²SCAN", "program": "dft", "energy_above_hull_meV_per_atom": 0, "magnetic_order": "none"}, "notes_on_the_results": {"notes": ["Without the coupling, neither edge is a threefold level that lies clear of the other bands, so no split-off energy is given."]}, "run_times": {"this_property": ["r²SCAN+SOC single point with band energies (30 atoms, 24 k-points, with a search for the band edges over many further k-points): 32 s on 16 vCPUs (AMD EPYC)."]}}